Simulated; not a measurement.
{"formula": "Si3N4", "crystal": "β-Si3N4", "space_group": "P6_3/m", "property": "how much a point defect lowers the lattice thermal conductivity", "of": {"defect": "Zn between the atoms", "charge": 0, "unpaired_electrons": 0, "masses_amu": {"Zn": 65.4}, "1e20_per_cm3_as_percent_of_the_atoms": 0.1}, "series": ["Defects between the atoms in β-Si3N4, at a charge of 0, as scatterers of heat", "Zn between the atoms in β-Si3N4, at each charge, as a scatterer of heat", "Zn between the atoms in different crystals, at a charge of 0, as a scatterer of heat"], "method": {"programs": "VASP 6.6.1 for the forces, phono3py 4.13 for three-phonon scattering and the Boltzmann equation, FourPhonon 1.3 for four-phonon scattering, and our own scripts for the sum over the three lowest branches, isotope scattering (by Tamura's formula), relaxations, force constants and T-matrix", "steps": ["The defect's spin and starting structure were taken from a separate search of ours in VASP, among several structures. By that search's energies in r²SCAN, set against HSE06's band edges, this is its stable charge for Fermi levels from 3.05 to 5.24 eV above the valence-band top, in a gap of 5.77 eV.", "It was relaxed in r²SCAN in supercells of 84 and 210 sites, and from r²SCAN's structure in HSE06 and in PBEsol in 84, each at that method's own lattice constants. Its distances and stretching constants are given for the large supercell in r²SCAN, and for the small one in the other two.", "In each of those, force constants were calculated for the guest and its first neighbours, and for any far-moved or spin-bearing atoms and their neighbours, by moves of ±0.02 Å, with symmetry used for equivalent atoms. In r²SCAN's small supercell that was done for the nearest 22 atoms, out to about the second neighbours, and every method takes the outer ones' part from there. HSE06 and PBEsol take the change from the small supercell to the large one from r²SCAN. Further out, to about 9 Å, the change in the force constants comes from the defect's strain and the pure crystal's third-order constants.", "Each phonon's rate of scattering is the T-matrix's, which holds to all orders for one defect in an endless crystal (after Mingo and others, 2010). It's averaged over the defect's orientations, multiplied by the concentration, and added to the phonon's other rates. A rate that is given for a frequency is a weighted mean over the phonons within about 12% of it, each scaled to it as the fourth power (or within about 20% and as the square, for the pure crystal's). So near a sharp resonance it can be far from the rate at that very frequency. Mass and bonds interfere, so their separate parts don't add up to the whole. A resonance here is a frequency at which one scattering channel's phase shift rises through an odd multiple of π/2, where that channel scatters as strongly as it can. It may be sharp or very broad, and is counted only if the shift goes on by at least 0.1π before it falls back. The shifts are found with the crystal's spectrum smoothed over about 0.2% of its highest frequency, so a resonance that needs a sharper feature of that spectrum, such as a flat band's edge, isn't counted. In 200 tests on coarser grids of frequencies and wavevectors, 96% gave the same result within 3%. In the others the lowest resonance moved by up to 60%, or was found on only one grid.", "The pure crystal was relaxed in each method, at 0 K and with no thermal expansion. HSE06's was relaxed in r²SCAN with the hybrid's change in the forces and stress added, as found in a supercell of 84 atoms.", "Its harmonic force constants come from moving each atom by ±0.02 Å, in r²SCAN in a supercell of 210 atoms. HSE06's and PBEsol's are those, plus the method's own difference from r²SCAN in 84 atoms. Each supercell has one k-point, away from Γ, and a cutoff of 420 eV. The dipoles' long-range part has VASP's Born charges in PBEsol, and the electronic permittivity in r²SCAN from our DFT code. It's multiplied by 1.01 in HSE06 and 0.93 in PBEsol, as fitted to their distant force constants.", "Its third- and fourth-order constants were fitted to the forces in small, randomly shaken supercells, in r²SCAN and in PBEsol. HSE06 has no fit of its own. It takes r²SCAN's, with the third order multiplied by 1.01, the ratio of the two methods' cubic forces in one shaken supercell.", "The conductivity is the lattice's alone, with three-phonon, four-phonon and natural isotope scattering, and is a mean over directions unless one is named. Relaxation times were summed over a mesh of 1,701 wavevectors, except in the three lowest branches, which our own script summed over 6,000 distinct ones that crowd towards Γ. There the three- and four-phonon rates are interpolated, with the three-phonon ones near Γ calculated on meshes two and four times as fine. For longer waves than were calculated, both are taken to fall as the square of the frequency. What the full solution of the Boltzmann equation adds to the relaxation times' result was taken from a mesh of 275 wavevectors, and the tunnelling between branches was added."], "known_error": "This method missed our pass mark against measurements at 300 K. For 11 impurities that give few free carriers, r²SCAN's added thermal resistivity is typically off by a factor of 1.6, either way, where the mark was 1.5. The worst three are off by 2.5 to 3, and the conductivity itself typically by 22%. Of 21 pairs of their samples that differ clearly, 15 are in the right order. A twelfth impurity gave no result. No interstitial is in that check. The change in the force constants is cut off beyond the nearest atoms, in every method alike. Against r²SCAN's own forces for a frozen sound wave, on ten dopants, that put the bonds' part of the scattering off by about 10% in the middle of the acoustic band, and by a typical factor of 1.5 (2.7 at worst) at the lowest frequencies tested, either way. Against published calculations of 12 defects, r²SCAN's added resistivity is within 40% for nine. For three shallow dopants it's about two to four times smaller than theirs, which we haven't explained."}, "results": {"r²SCAN": {"mean_conductivity_at_300_K_W_per_m_K": {"pure": 208, "1e17 per cm³": 208, "1e18 per cm³": 205, "1e19 per cm³": 186, "1e20 per cm³": 119, "1e21 per cm³": 45.7}, "defects_per_cm3_that_lower_it_by": {"a tenth": 9.2e+18, "half": 1.5e+20}, "with_1e20_defects_per_cm3": {"fall_at_300_K_percent": 43, "added_thermal_resistivity_at_300_K_m_K_per_kW": 3.6, "conductivity_at_300_K_with_part_of_the_scattering_W_per_m_K": {"the change of the bonds alone, as if the guest had no mass": 131}, "other_conductivities_W_per_m_K": {"across c, at 300 K": {"pure": 143, "with_defects": 84.1}, "along c, at 300 K": {"pure": 337, "with_defects": 189}, "at 200 K": {"pure": 395, "with_defects": 175}, "at 400 K": {"pure": 137, "with_defects": 89.9}, "at 600 K": {"pure": 80.8, "with_defects": 60.8}, "with boundaries that limit free paths to 20 nm, at 300 K": {"pure": 25.1, "with_defects": 20.2}, "with boundaries that limit free paths to 100 nm, at 300 K": {"pure": 66.8, "with_defects": 43.8}, "with boundaries that limit free paths to 1000 nm, at 300 K": {"pure": 143, "with_defects": 78.6}}, "below_which_half_of_the_heat_is_carried_by_relaxation_times_at_300_K": {"frequency_THz": {"pure": 5.0}, "free_path_nm": {"pure": 260}}, "mean_scattering_rates_of_phonons_at_300_K_per_ns": {"2 THz": {"by_the_defects": 1.3, "by_their_bonds_alone": 0.74, "in_the_pure_crystal": 5.8}, "3 THz": {"by_the_defects": 20, "by_their_bonds_alone": 17}, "4 THz": {"by_the_defects": 32, "by_their_bonds_alone": 12, "in_the_pure_crystal": 17}, "6 THz": {"by_the_defects": 58, "by_their_bonds_alone": 63, "in_the_pure_crystal": 37}, "8 THz": {"by_the_defects": 66, "by_their_bonds_alone": 83, "in_the_pure_crystal": 52}, "12 THz": {"by_the_defects": 130, "by_their_bonds_alone": 140, "in_the_pure_crystal": 86}}}, "lowest_resonance": {"frequency_THz": 0.92}, "the_guest's_neighbours": [{"to": "3 N", "distance_Å": 2.56, "stretching_constant_eV_per_Å2": 1.0}, {"to": "3 Si", "distance_Å": 2.71, "stretching_constant_eV_per_Å2": 2.2}], "principal_stiffnesses_against_moving_that_atom_alone_eV_per_Å2": {"Zn": [0.7, 6.9, 6.9]}}, "HSE06": {"mean_conductivity_at_300_K_W_per_m_K": {"pure": 207, "1e17 per cm³": 207, "1e18 per cm³": 204, "1e19 per cm³": 186, "1e20 per cm³": 118, "1e21 per cm³": 46.1}, "defects_per_cm3_that_lower_it_by": {"a tenth": 9.4e+18, "half": 1.5e+20}, "with_1e20_defects_per_cm3": {"fall_at_300_K_percent": 43, "added_thermal_resistivity_at_300_K_m_K_per_kW": 3.6, "conductivity_at_300_K_with_part_of_the_scattering_W_per_m_K": {"the change of the bonds alone, as if the guest had no mass": 126}, "other_conductivities_W_per_m_K": {"across c, at 300 K": {"pure": 143, "with_defects": 84.2}, "along c, at 300 K": {"pure": 336, "with_defects": 187}, "at 200 K": {"pure": 391, "with_defects": 173}, "at 400 K": {"pure": 137, "with_defects": 90.0}, "at 600 K": {"pure": 81.0, "with_defects": 61.0}, "with boundaries that limit free paths to 20 nm, at 300 K": {"pure": 25.3, "with_defects": 20.4}, "with boundaries that limit free paths to 100 nm, at 300 K": {"pure": 67.2, "with_defects": 44.0}, "with boundaries that limit free paths to 1000 nm, at 300 K": {"pure": 143, "with_defects": 78.4}}, "below_which_half_of_the_heat_is_carried_by_relaxation_times_at_300_K": {"frequency_THz": {"pure": 5.0}, "free_path_nm": {"pure": 260}}, "mean_scattering_rates_of_phonons_at_300_K_per_ns": {"2 THz": {"by_the_defects": 1.4, "by_their_bonds_alone": 0.81, "in_the_pure_crystal": 6.0}, "3 THz": {"by_the_defects": 21, "by_their_bonds_alone": 19}, "4 THz": {"by_the_defects": 27, "by_their_bonds_alone": 20, "in_the_pure_crystal": 17}, "6 THz": {"by_the_defects": 68, "by_their_bonds_alone": 47, "in_the_pure_crystal": 37}, "8 THz": {"by_the_defects": 64, "by_their_bonds_alone": 80, "in_the_pure_crystal": 53}, "12 THz": {"by_the_defects": 130, "by_their_bonds_alone": 130, "in_the_pure_crystal": 86}}}, "the_guest's_neighbours": [{"to": "3 N", "distance_Å": 2.56, "stretching_constant_eV_per_Å2": 1.0}, {"to": "3 Si", "distance_Å": 2.71, "stretching_constant_eV_per_Å2": 2.6}], "principal_stiffnesses_against_moving_that_atom_alone_eV_per_Å2": {"Zn": [0.6, 7.4, 7.4]}}, "PBEsol": {"mean_conductivity_at_300_K_W_per_m_K": {"pure": 165, "1e17 per cm³": 165, "1e18 per cm³": 163, "1e19 per cm³": 149, "1e20 per cm³": 96.7, "1e21 per cm³": 37.6}, "defects_per_cm3_that_lower_it_by": {"a tenth": 1e+19, "half": 1.6e+20}, "with_1e20_defects_per_cm3": {"fall_at_300_K_percent": 41, "added_thermal_resistivity_at_300_K_m_K_per_kW": 4.3, "conductivity_at_300_K_with_part_of_the_scattering_W_per_m_K": {"the change of the bonds alone, as if the guest had no mass": 105}, "other_conductivities_W_per_m_K": {"across c, at 300 K": {"pure": 113, "with_defects": 68.5}, "along c, at 300 K": {"pure": 267, "with_defects": 153}, "at 200 K": {"pure": 306, "with_defects": 140}, "at 400 K": {"pure": 110, "with_defects": 73.7}, "at 600 K": {"pure": 65.5, "with_defects": 50.1}, "with boundaries that limit free paths to 20 nm, at 300 K": {"pure": 23.3, "with_defects": 18.7}, "with boundaries that limit free paths to 100 nm, at 300 K": {"pure": 59.0, "with_defects": 38.9}, "with boundaries that limit free paths to 1000 nm, at 300 K": {"pure": 118, "with_defects": 67.0}}, "below_which_half_of_the_heat_is_carried_by_relaxation_times_at_300_K": {"frequency_THz": {"pure": 4.9}, "free_path_nm": {"pure": 210}}, "mean_scattering_rates_of_phonons_at_300_K_per_ns": {"2 THz": {"by_the_defects": 1.8, "by_their_bonds_alone": 1.1, "in_the_pure_crystal": 7.8}, "3 THz": {"by_the_defects": 20, "by_their_bonds_alone": 17, "in_the_pure_crystal": 17}, "4 THz": {"by_the_defects": 43, "in_the_pure_crystal": 21}, "6 THz": {"by_the_defects": 57, "in_the_pure_crystal": 45}, "8 THz": {"by_the_defects": 85, "by_their_bonds_alone": 100, "in_the_pure_crystal": 66}, "12 THz": {"by_the_defects": 110, "by_their_bonds_alone": 120, "in_the_pure_crystal": 110}}}, "the_guest's_neighbours": [{"to": "3 N", "distance_Å": 2.57, "stretching_constant_eV_per_Å2": 1.1}, {"to": "3 Si", "distance_Å": 2.71, "stretching_constant_eV_per_Å2": 2.1}], "principal_stiffnesses_against_moving_that_atom_alone_eV_per_Å2": {"Zn": [0.7, 6.7, 6.7]}}}, "structure": {"host": {"cell_in_Å": {"r²SCAN": {"a": 7.605, "c": 2.906}, "HSE06": {"a": 7.598, "c": 2.902}, "PBEsol": {"a": 7.626, "c": 2.911}}, "sites_in_r²SCAN": [["Si", "6h", 0.1754, 0.406, 0.25], ["N", "2c", 0.3333, 0.6667, 0.25], ["N", "6h", 0.3303, 0.299, 0.25]], "starting_structure": "a measured one from the Crystallography Open Database"}, "the_guest's_place_in_r²SCAN_as_fractions_of_the_cell": [0.0, 0.0, 0.247], "nearby_atoms_in_r²SCAN_in_Å_from_the_guest_with_x_along_a_and_y_in_the_plane_of_a_and_b": [["Zn", 0.0, 0.0, 0.0], ["N", 1.1, -2.31, 0.01], ["N", 1.45, 2.11, 0.01], ["N", -2.55, 0.2, 0.01], ["Si", -2.23, -1.53, 0.01], ["Si", -0.21, 2.7, 0.01], ["Si", 2.44, -1.17, 0.01], ["N", -1.39, -2.02, -1.44], ["N", -1.05, 2.21, -1.44], ["N", 2.44, -0.19, -1.44], ["N", -1.39, -2.02, 1.46], ["N", -1.05, 2.21, 1.46], ["N", 2.44, -0.19, 1.46], ["Si", 0.22, -2.71, -1.44], ["Si", 2.24, 1.55, -1.44], ["Si", -2.46, 1.17, -1.44], ["Si", 0.22, -2.71, 1.46], ["Si", 2.24, 1.55, 1.46], ["Si", -2.46, 1.17, 1.46]]}, "notes": {"on all the methods": ["These values are for this defect alone, spread at random, with no clusters or precipitates. The higher concentrations may be far more than the crystal can dissolve.", "Spin–orbit coupling is left out.", "In r²SCAN, the added resistivity at 1e20 per cm³ changes by 0.9% without the finest mesh of wavevectors, by relaxation times, and by 8.1% if the second neighbours' own force constants come from the strain alone.", "Our conductivity of pure β-Si3N4 is about twice the measured one in r²SCAN and HSE06, and 1.5 times in PBEsol. Li and others (1999) found 69 W/(m K) across c and 180 along it, in single grains of a ceramic, and Tatsumi, Togo and Tanaka (arXiv:1612.08480), who quote that, calculated nearly the same. We haven't explained the gap, though fresh force constants in PBEsol gave our own value again within 5%. So our conductivities, and the shares by which defects lower them, may be much too high.", "The pure crystal's own force constants and scattering rates were calculated once beforehand, in 600 core-hours, which the runs below leave out."], "on r²SCAN": ["The guest is held so loosely that it would move by 0.34 Å (root mean square) along its softest direction at 300 K, against 0.07 Å in the pure crystal. Harmonic force constants describe that poorly, so these values are rough."], "on HSE06": ["The guest is held so loosely that it would move by 0.40 Å (root mean square) along its softest direction at 300 K, against 0.07 Å in the pure crystal. Harmonic force constants describe that poorly, so these values are rough."], "on PBEsol": ["The guest is held so loosely that it would move by 0.34 Å (root mean square) along its softest direction at 300 K, against 0.07 Å in the pure crystal. Harmonic force constants describe that poorly, so these values are rough."]}, "run_times": ["r²SCAN relaxation in VASP, 2 runs (85 atoms): 232 to 1,226 s each on 16 vCPUs (AMD EPYC, Intel Xeon).", "r²SCAN force constants in VASP, 2 runs (85 atoms): 270 to 1,352 s each on 16 vCPUs (AMD EPYC, Intel Xeon).", "the change in the force constants, and the supercell's stability, 4 runs: 2 to 3 s each on 4 vCPUs (AMD EPYC, Intel Xeon).", "r²SCAN relaxation in VASP (211 atoms): 2,657 s on 32 vCPUs (AMD EPYC).", "r²SCAN force constants in VASP, 2 runs (211 atoms): 1,066 to 1,826 s each on 32 vCPUs (AMD EPYC).", "the change in the force constants, matched between the supercells, 3 runs: 1 to 2 s each on 4 vCPUs (Intel Xeon).", "the T-matrix, and the Boltzmann equation in phono3py, 3 runs: 159 to 208 s each on 16 vCPUs (AMD EPYC, Intel Xeon).", "the scattering's phase shifts, for any resonances, 3 runs: 65 to 98 s each on 16 vCPUs (AMD EPYC).", "HSE06 relaxation in VASP (85 atoms): 1,161 s on 16 vCPUs (AMD EPYC).", "HSE06 force constants in VASP (85 atoms): 2,073 s on 16 vCPUs (AMD EPYC).", "PBEsol relaxation in VASP (85 atoms): 131 s on 16 vCPUs (Intel Xeon).", "PBEsol force constants in VASP (85 atoms): 337 s on 16 vCPUs (AMD EPYC)."]}